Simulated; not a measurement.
{"formula": "SrInSe2", "space_group": "P1", "property": "electric field gradients and quadrupole couplings", "method": {"name": "r²SCAN+rVV10", "program": "dft", "known_error": "In our tests on 74 crystals, 83 quadrupole couplings of various elements lay typically 10% from the measured ones, and within 25% four times in five, though small ones can be far off."}, "notes": ["The gradients are for atoms at rest. Vzz is the tensor's principal value of largest size. A coupling is the size of eQVzz/h, for the isotope's tabulated quadrupole moment Q (Stone, IAEA, INDC(NDS)-0833, 2021). A site's number counts its element's sites in the structure's order.", "Spin–orbit coupling is left out, which can move the gradients at and beside In. In our tests it moved some heavy elements' by next to nothing, and Bi's in Bi₂Se₃ by over half.", "The remaining notes are on the crystal's structure and ground state.", "The gap in r²SCAN+rVV10 is typically 20 to 30% too narrow, by our tests."], "caution": "Some of these results are doubtful; see the notes after them.", "structure": {"cell": {"a": 4.191, "b": 7.763, "c": 8.755, "alpha": 115.24, "beta": 92.8, "gamma": 99.74}, "sites": [["Sr", "1a", 0, 0, 0], ["Sr", "1a", 0.2256, 0.6033, 0.3638], ["In", "1a", 0.7335, 0.1762, 0.5769], ["In", "1a", 0.7676, 0.467, 0.9042], ["Se", "1a", 0.213, 0.2041, 0.4059], ["Se", "1a", 0.3752, 0.718, 0.0461], ["Se", "1a", 0.6295, 0.3206, 0.1181], ["Se", "1a", 0.8048, 0.8657, 0.617]], "relaxed_in": "r²SCAN+rVV10", "starting_structure": "a calculated one from the Alexandria database"}, "values": {"sites": {"Sr1": {"Vzz_1e21_V_per_m2": 4.14, "asymmetry": 0.53, "isotope": "87Sr", "quadrupole_coupling_size_MHz": 30.5, "highest_NQR_line_MHz": 4.97}, "Sr2": {"Vzz_1e21_V_per_m2": 6.69, "asymmetry": 0.79, "isotope": "87Sr", "quadrupole_coupling_size_MHz": 49.3, "highest_NQR_line_MHz": 7.79}, "In1": {"Vzz_1e21_V_per_m2": -8.43, "asymmetry": 0.6, "Vzz_axis": "at 43° to its shortest bond (to Se)", "isotope": "115In", "quadrupole_coupling_size_MHz": 157, "highest_NQR_line_MHz": 25.5}, "In2": {"Vzz_1e21_V_per_m2": -16.9, "asymmetry": 0.49, "Vzz_axis": "at 49° to its shortest bond (to Se)", "isotope": "115In", "quadrupole_coupling_size_MHz": 316, "highest_NQR_line_MHz": 51.7}, "Se1": {"Vzz_1e21_V_per_m2": -19.6, "asymmetry": 0.82}, "Se2": {"Vzz_1e21_V_per_m2": -16.7, "asymmetry": 0.76}, "Se3": {"Vzz_1e21_V_per_m2": 16.0, "asymmetry": 0.33}, "Se4": {"Vzz_1e21_V_per_m2": 22.4, "asymmetry": 0.3}}}, "ground_state": {"method": "r²SCAN+rVV10", "program": "dft", "energy_above_hull_meV_per_atom": 113, "magnetic_order": "none"}, "notes_on_the_results": {"notes": ["By Löwdin's projections, In1's p orbital along the axis of Vzz holds 0.65 electrons, and the two across it 0.51 each on average; In2's p orbital along the axis of Vzz holds 0.68 electrons, and the two across it 0.46 each on average. These counts move charge from anions to cations, so they compare only between sites with like neighbours, and to about 0.03 electron. In our tests such counts followed large changes of a gradient, but not always those of about 10%.", "Where the asymmetry is near 1, Vzz's sign and axis say little."]}, "run_times": {"this_property": ["r²SCAN+rVV10 single point with electric field gradients (8 atoms, 180 k-points): 18 s on 16 vCPUs (AMD EPYC).", "r²SCAN+rVV10 single point (8 atoms, 180 k-points): 15 s on 16 vCPUs (AMD EPYC).", "Together these used 8.8 vCPU-minutes."]}}